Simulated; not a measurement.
{"formula": "Ba2SrNpO6", "space_group": "P2_1/c", "property": "effective masses", "method": {"name": "r²SCAN without spin–orbit coupling or phonons, as the bare bands' conductivity masses, averaged over each edge's carriers at 300 K", "program": "The DFT code and BoltzTraP2 26.3.1"}, "notes": ["A carrier's mass is the harmonic mean over directions.", "The distance to the next band is the least at one k-point, among the states within 0.1 eV of the edge.", "The moments are held in their order, which a real crystal may have lost at 300 K. Another order, even of nearly the same energy, can halve or double a heavy mass.", "Values are capped at 50 mₑ. A heavier mass is only rough, and the interpolation's noise can make it far too light.", "In reality an actinide's 5f bands are much changed by spin–orbit coupling and by correlation, which are left out, so the figures for any edge that is made of them are only a rough guide.", "The remaining notes are on the crystal's structure and ground state.", "A partly filled 5f shell has several states in r²SCAN, and a calculation can end in one that is up to 0.1 eV per atom above the lowest, with another gap and another ranking of the magnetic orders.", "The ground state's moments on neptunium are the spins alone, without the orbital moments that spin–orbit coupling brings. The real moments on neptunium, and their order, may be quite different, or they may vanish.", "r²SCAN puts the filled 5f levels of neptunium too high and the empty ones too low, so the real gap may be much wider than r²SCAN's, as it was by 1.5 to 2 eV in our tests of three dioxides.", "With spin–orbit coupling a gap in r²SCAN is usually too narrow, so it needn't be nearer the real one than the gap without.", "r²SCAN can choose the wrong magnetic order, or give one to a crystal that really has none."], "caution": "Some of these results are doubtful; see the notes after them.", "values": {"electron_mass_mₑ": 39, "electron_masses_by_direction_mₑ": {"at 17° from the normal to the bc plane": 22, "along b": "over 50", "at 17° from c": "over 50"}, "electron_density_of_states_mass_mₑ": 15, "effective_density_of_conduction_states_at_300_K_per_cm3": 1.5e+21, "distance_to_the_next_conduction_band_of_its_spin_eV": 0.0, "hole_mass_mₑ": "over 50", "hole_masses_by_direction_mₑ": {"at 20° from the normal to the bc plane": "over 50", "along b": "over 50", "at 20° from c": "over 50"}, "hole_density_of_states_mass_mₑ": 33, "effective_density_of_valence_states_at_300_K_per_cm3": 4.8e+21, "distance_to_the_next_valence_band_of_its_spin_eV": 0.0}, "structure": {"cell": {"a": 6.234, "b": 6.271, "c": 10.76, "beta": 125.05}, "sites": [["Ba", "4e", 0.2576, 0.0324, 0.7496], ["Sr", "2a", 0, 0, 0], ["Np", "2d", 0.5, 0, 0.5], ["O", "4e", 0.1883, 0.0275, 0.2738], ["O", "4e", 0.2796, 0.6926, 0.042], ["O", "4e", 0.3606, 0.2358, 0.0502]], "relaxed_in": "r²SCAN", "starting_structure": "a calculated one from the Alexandria database"}, "ground_state": {"method": "r²SCAN", "program": "dft", "energy_above_hull_meV_per_atom": 0, "magnetic_order": "antiferromagnetic", "kind_of_order_is_decided_in_this_method": false}, "notes_on_the_results": {"notes": ["Electrons: 22.1 mₑ at 17° from the normal to the bc plane, 54 along b and 76 at 17° from c, with a harmonic mean of 39.0. Their density-of-states mass, with all bands and valleys, is 15.1 mₑ. At the edge's own wavevector, the next band of its spin lies 0.03 eV higher. Among the states within 0.1 eV of the edge, that vertical distance falls to zero.", "Holes: 840 mₑ at 20° from the normal to the bc plane, 1900 along b and 21000 at 20° from c, with a harmonic mean of 1700. Their density-of-states mass, with all bands and valleys, is 33.1 mₑ. At the edge's own wavevector, the next band of its spin lies 0.01 eV lower. Among the states within 0.1 eV of the edge, that vertical distance falls to zero.", "The gap of these bands, 2.28 eV, is well under HSE06's, 4.37, so their edges may be other states than the real ones, or have other shapes.", "The magnetic cell is twice as large as the crystal's primitive cell. That folds the bands, so the next band can be the same one, brought from another wavevector.", "The remaining notes are on the crystal's structure and ground state.", "The magnetic order is undecided, since the lowest states are too close to rank with confidence.", "The ground state's band edges weren't searched for again with spin–orbit coupling, so its gap with that may be too wide."], "on_the_method": {"known_error": "We have no test on magnets or on bands as narrow as its electrons' and holes', whose masses depend strongly on the functional, and whose real carriers often hop as small polarons."}}, "run_times": {"this_property": ["r²SCAN single point with band energies, 7 runs (40 atoms, 54 k-points, spin-polarised): from 54 s (bands at 28 k-points) to 14 min (bands at 160 k-points) on 16 vCPUs, summing to 47 min.", "BoltzTraP2, band interpolation and Boltzmann transport (40 atoms, 32 bands, 65 irreducible k-points): 4 s on 4 vCPUs (AMD EPYC).", "Together these used 13 vCPU-hours."]}}